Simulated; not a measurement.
{"step": "AlH2(CH3CH(CH3)O)* → AlH(CH3CH(CH3)O)* + H*", "face": "Al₃Ti(110)", "about": "Part of a network of reactions for the thermal atomic layer deposition of Al3Ti on itself. The slab was cut from the crystal at rev-vdW-DF2's lattice (a = 3.833, c = 8.610 Å), and is 8.1 Å thick, with its lowest 57% of atoms held and Al outermost. In rev-vdW-DF2 it had the lowest surface energy of 23 endings of 9 low-index faces that aren't polar, each in its smallest cell, at chemical potentials midway between those of the film's equilibria with its two neighbouring solids. In rev-vdW-DF2's tests of this slab with Cl, CO and an adatom, a finer k-mesh than the energies' moved an energy of adsorption by up to 0.03 eV (1.9%), a wider cell (where the site was the same) by 0.007 eV (0.5%), and more held layers by 0.07 eV (4.5%), where the percentages are of those energies' mean size.", "method": "Plane-wave PAW DFT in our DFT code. rev-vdW-DF2 made the structures and vibrations, from starts that learned potentials proposed, and r²SCAN+rVV10, optB88-vdW and RPBE are single points on those structures. optB88-vdW is close kin to rev-vdW-DF2, so their agreement shows little, and RPBE has no dispersion, so it binds large fragments too weakly. A star marks what is adsorbed. Each fragment is alone in its cell on a clean face, where a film that grows is crowded and rough. Energies are electronic, with no zero-point energy unless they say so. The slab is Al66Ti18, with its lowest 48 atoms held, in a cell of 1.40 nm² by 25 Å, with a dipole correction. Its k-mesh is 2×2 shifted for structures and 3×3 shifted for energies, which are extrapolated from a Gaussian smearing of 0.2 eV. Each energy had a search for lower electronic states. rev-vdW-DF2's also tested for a magnet, and the other methods have spin only where it found one. Wavenumbers are with the slab held still, so by the reduced mass the stretch of a bond to one of its atoms is too low, by up to about half where that atom is much the lighter. Reactants and products are each at their lowest found, and apart, from runs that aren't among those timed here. Free molecules and solids were relaxed in rev-vdW-DF2 too, in cells and meshes of their own, and each method has one cutoff for them and the slab. Atoms count as bonded within 1.22 times the sum of their covalent radii plus 0.1 Å, and hollows of different stacking aren't told apart.", "search": "The learned potential PET-MAD began 18 scans and 40 guesses with the bonds half made, and refined the lowest, which it also tried at 24 other places. Another learned potential climbed from 32 copies of the lowest tops. DFT tried 4 of the lowest paths, and a lower one may exist. Moves between sites and conformers are taken to be faster than the step. One calculator jumped between all these structures, which is the likely cause of any warning on its trajectory's energy.", "known_errors": ["Against 15 barriers of small molecules on Ru, Rh, Ir and NiAl, derived from measurements (three are those of functionals that match molecular beams, one of them RPBE), the mean absolute error was 0.41 eV (46% of the mean size) in rev-vdW-DF2, 0.50 (55%) in r²SCAN+rVV10, 0.35 (39%) in optB88-vdW and 0.16 (18%) in RPBE. On average rev-vdW-DF2 put the 7 from the gas 0.56 eV (77%) too low, the 5 splittings on the surface 0.29 eV (31%) too low and the 3 recombinations 0.28 eV (22%) too high. In rev-vdW-DF2, 29 differences between them of over 0.2 eV (0.87 on average) were 58% off, and 86% had the right sign. So rev-vdW-DF2 missed our pass mark (0.2 eV and 25%, with differences under 50% off and 85% right in sign). RPBE met it. Trends between faces are barely tested. No measured case had a halogen, a precursor or a large ligand, or was on Mo or a silicide.", "In all 26 whole reactions that were checked against tabulated enthalpies (of metal halides, carbonyls and RuO₄), all four methods put the way from the gaseous precursor to the film too far uphill, by a mean 1.6 to 1.9 eV a molecule (47% to 57% of the mean size). Their spread doesn't show this error, and how it's shared among the steps is unknown.", "A random 162 steps were searched again on PET-MAD alone, about three times as hard and from another seed. In rev-vdW-DF2 its top was over 0.1 eV lower (about 14% of a typical barrier) in 24, and that much higher in 11. Only 10 of the lower ones were converged saddles that lead to the products, and those were at most 0.5 eV lower.", "As a test of the program alone, VASP made r²SCAN+rVV10 single points on the same structures for 1099 steps of smaller fragments without spin. Its barriers differed from our DFT code's by a mean 0.004 eV (0.6% of their mean size), and by at most 0.03."], "outcome": "The top is a saddle that was converged on DFT's forces, with a negative curvature along its mode. DFT relaxations from its two sides gave the structures before and after it. Those could stop at 0.05 eV/Å, so either may be a shelf and no true minimum.", "top_above_the_reactants_eV": {"r²SCAN+rVV10": 0.42, "optB88-vdW": 0.39, "RPBE": 0.43}, "top_above_the_free_molecule_eV": {"rev-vdW-DF2": -2.0, "r²SCAN+rVV10": -2.24, "optB88-vdW": -1.99, "RPBE": -1.15, "range": "1.09 eV, 59% of their mean size (0.25 eV without RPBE)", "signs": "agree"}, "reaction_energy_eV": {"rev-vdW-DF2": 0.03, "r²SCAN+rVV10": 0.04, "optB88-vdW": 0.07, "RPBE": 0.11, "range": "0.08 eV, of values near zero (0.04 eV without RPBE)", "signs": "too near zero to tell"}, "rates": {"about": "By transition-state theory, at kT/h over the highest in free energy of the top and the two sides, with no tunnelling, diffusion or count of equivalent paths. Where two fragments meet, a constant is per site, and is to be multiplied by both coverages. The adsorbate's atoms vibrate harmonically on a rigid slab, with imaginary modes and those under 50 cm⁻¹ raised to that, which understates the entropy of what is loosely bound.", "°C": [200, 300, 400], "forward": {"rev-vdW-DF2_zero_point_change_to_the_top_eV": -0.07, "rev-vdW-DF2_prefactor_over_the_top_at_300_°C_per_s": "1.4e+13", "log10_rate_constant_per_s": {"rev-vdW-DF2": [9.8, 10.4, 10.9], "r²SCAN+rVV10": [9.4, 10.1, 10.6], "optB88-vdW": [9.6, 10.3, 10.8], "RPBE": [9.3, 10.0, 10.6], "range": [0.5, 0.4, 0.3], "range_without_RPBE": [0.4, 0.3, 0.3]}}, "backward": {"rev-vdW-DF2_zero_point_change_to_the_top_eV": -0.05, "rev-vdW-DF2_prefactor_over_the_top_at_300_°C_per_s": "9.3e+12", "log10_rate_constant_per_s": {"rev-vdW-DF2": [9.7, 10.4, 10.8], "r²SCAN+rVV10": [9.5, 10.1, 10.6], "optB88-vdW": [10.1, 10.6, 11.0], "RPBE": [10.1, 10.6, 11.0], "range": [0.6, 0.5, 0.4], "range_without_RPBE": [0.6, 0.5, 0.4]}}, "from_the_gas": {"about": "Of an ideal gas that is trapped at every collision, and then either leaves or takes this step, on 15 sites a nm².", "collisions_per_site_and_s_at_10_Pa": [8600.0, 7800.0, 7200.0], "log10_chance_per_collision": {"rev-vdW-DF2": [0.0, 0.0, 0.0], "r²SCAN+rVV10": [0.0, 0.0, 0.0], "optB88-vdW": [0.0, 0.0, 0.0], "RPBE": [0.0, 0.0, 0.0], "range": [0.0, 0.0, 0.0], "range_without_RPBE": [0.0, 0.0, 0.0]}}}, "in_rev-vdW-DF2": {"apart": {"AlH2(CH3CH(CH3)O)*": "Al to 4 Al and 1 Ti; O to 1 Al; H to 1 Al", "AlH(CH3CH(CH3)O)*": "Al to 4 Al and 1 Ti; O to 1 Al", "H*": "H to 2 Al and 1 Ti"}, "along_the_path": {"before": {"parting_Al1–H14_Å": 1.84, "bonded": "Al to 4 Al and 1 Ti; O to 1 Al; H to 1 Al"}, "top": {"eV_against_the_top_on_the_structures_mesh": 0.0, "parting_Al1–H14_Å": 3.02, "bonded": "Al to 4 Al and 1 Ti; O to 1 Al; H to 1 Al"}, "after": {"eV_against_the_top_on_the_structures_mesh": -0.07, "parting_Al1–H14_Å": 3.48, "bonded": "Al to 4 Al and 1 Ti; O to 1 Al; H to 2 Al"}}, "at_the_top": {"bonds_to_the_slab_Å": {"Al1–Ti(s)": [2.69], "Al1–Al(s)": [2.81, 2.87, 2.92, 3.04], "O12–Al(s)": [1.89], "H14–Al(s)": [1.69]}, "own_bonds_Å": {"C2–C6": 1.52, "C6–C8": 1.52, "Al1–O12": 1.86, "C6–O12": 1.46, "Al1–H13": 1.61}, "bader_charge_e": -1.25, "bader_charges_e": {"Al1": 1.16, "C2": 0.02, "C6": 0.45, "C8": 0.02, "O12": -1.46}, "work_function_eV": {"clean": 4.3, "with_it": 4.02}, "d_band_centre_of_the_bonded_atoms_when_clean_eV": 1.23, "largest_move_of_a_slab_atom_Å": 0.16, "wavenumbers_cm-1": "449i 50 59 75 102 126 153 225 232 253 290 355 398 409 413 434 560 633 814 901 907 914 1089 1126 1154 1324 1329 1351 1366 1423 1428 1439 1447 1448 1793 2919 2928 2936 2995 3005 3017 3020", "structure_Å": "Al1 0.00 0.00 1.39; C2 -1.60 -3.26 3.34; H3 -2.30 -3.73 2.63; H4 -1.90 -3.55 4.36; H5 -0.59 -3.65 3.15; C6 -1.64 -1.75 3.21; H7 -0.92 -1.29 3.91; C8 -3.01 -1.15 3.44; H9 -3.76 -1.60 2.77; H10 -3.01 -0.06 3.27; H11 -3.34 -1.34 4.48; O12 -1.16 -1.38 1.87; H13 0.66 0.46 2.78; H14 -2.29 1.96 1.45; Ti(s) 0.02 0.11 -1.29; Al(s) 1.39 2.29 -0.03; Al(s) -1.45 -2.06 0.14; Al(s) -1.35 2.23 0.08; Al(s) 1.39 -2.03 -0.08"}}, "notes": ["No barrier was sought between the gas and its adsorbed state."], "run_times": ["a search for a fragment's poses with the learned potential PET-MAD (98 atoms): 632 s on 16 vCPUs (AMD EPYC).", "a search for a step's saddles with the learned potential PET-MAD (98 atoms): 636 s on 16 vCPUs (AMD EPYC).", "rev-vdW-DF2 search for a saddle and its ends in our DFT code, with the learned potential PET-MAD choosing the steps, 2 runs (98 atoms): 309 to 1,179 s each on 16 vCPUs (Intel Xeon).", "rev-vdW-DF2 relaxation of a slab in our DFT code (84 atoms): 22 s on 16 vCPUs (AMD EPYC).", "rev-vdW-DF2 single point on a slab in our DFT code, with a search for lower electronic states, 3 runs (84 to 98 atoms): 16 to 228 s each on 16 vCPUs (AMD EPYC).", "r²SCAN+rVV10 single point on a slab in our DFT code, with a search for lower electronic states, 2 runs (84 to 98 atoms): 87 to 92 s each on 16 vCPUs (AMD EPYC).", "optB88-vdW single point on a slab in our DFT code, with a search for lower electronic states, 2 runs (84 to 98 atoms): 23 to 32 s each on 16 vCPUs (AMD EPYC).", "RPBE single point on a slab in our DFT code, with a search for lower electronic states, 2 runs (84 to 98 atoms): 21 to 82 s each on 16 vCPUs (AMD EPYC, Intel Xeon).", "searches for saddles and their ends with a learned potential, and not DFT (98 atoms): 16 s on one shared H100.", "rev-vdW-DF2 force constants of an adsorbate by finite differences in our DFT code, 3 runs (98 atoms): 327 to 533 s each on 16 vCPUs (AMD EPYC, Intel Xeon)."]}